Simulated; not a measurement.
{"formula": "SrS", "space_group": "Fm-3m", "property": "the optical frequencies, with the atoms that move in each", "method": {"name": "lattice dynamics at Γ, starting from the crystal as relaxed in r²SCAN-L", "program": "VASP 6.6.1", "run_in": "r²SCAN-L", "as_run": ["VASP calculated the vibrations at Γ from displacements in r²SCAN-L, for the relaxed crystal."], "in_general": "The harmonic frequencies at the zone centre of the primitive cell are calculated in the ground state's own method and magnetic order, for a metal or an insulator. They leave out the longitudinal shift, anharmonicity and the rest of the zone, so they can't show that a crystal is stable. Against 15 or more crystals' measurements, r²SCAN's and HSE06's highest frequency was typically 2 or 3% off, more if soft. Our DFT code gives the force constants, or VASP the forces on displaced atoms, from which our own scripts take them. The scripts impose the crystal's symmetry and the acoustic sum rule, and find the modes."}, "notes": ["VASP calculated the vibrations at Γ from displacements in r²SCAN-L, for the relaxed crystal."], "structure": {"cell": {"a": 6.018}, "sites": [["Sr", "4a", 0, 0, 0], ["S", "4b", 0.5, 0.5, 0.5]], "relaxed_in": "r²SCAN-L", "starting_structure": "a measured one from the Crystallography Open Database"}, "values": {"lowest_optical_vibration_at_Γ_in_cm⁻¹": 188, "highest_vibration_at_Γ_without_the_longitudinal_shift_in_cm⁻¹": 188}, "notes_on_the_results": {"notes": ["Optical vibrations at Γ in cm⁻¹: 188 (×3). Its kinetic energy is 73% S and 27% Sr. In a polar crystal these are the transverse frequencies.", "Each element's frequency in cm⁻¹, if one of its atoms moved in every primitive cell, all in step, with the other atoms held, as a root mean square over sites and directions: Sr 97 and S 161. The root mean square of all the frequencies at Γ, with the three acoustic ones as zero, is 133 cm⁻¹."]}, "run_times": {"this_calculation": ["VASP, r²SCAN-L forces in one displaced cell for Γ phonons, 2 runs (2 atoms, 6×6×6 k-mesh): 1.7 to 2.5 min each on 16 vCPUs (AMD EPYC)."]}}